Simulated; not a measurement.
{"formula": "BiCrGeO6", "space_group": "P4_2nm", "property": "altermagnetism and spin splitting", "method": {"name": "r²SCAN+U (U = 1 eV on Cr)", "program": "dft", "known_error": "Its classing of a given order agreed with a second analysis for all 137 antiferromagnets in our tests, and r²SCAN overstated the largest splitting by 40% in the one metal that we set against photoemission (Yang et al., arXiv:2405.12575)."}, "notes": ["These values belong to the calculated collinear order, which may well not be the real one, and another order would have others.", "The remaining notes are on the crystal's structure and ground state.", "In our tests on oxides, the gap in r²SCAN with a U missed measured ones by 0.5 eV on average, and was about as often too wide as too narrow.", "r²SCAN+U can choose the wrong magnetic order, or give one to a crystal that really has none."], "caution": "Some of these results are doubtful; see the notes after them.", "structure": {"cell": {"a": 4.622, "c": 9.208}, "sites": [["Bi", "2a", 0, 0, 0], ["Cr", "2a", 0, 0, 0.3327], ["Ge", "2a", 0, 0, 0.6667], ["O", "4c", 0.1795, 0.1795, 0.5056], ["O", "4c", 0.1956, 0.1956, 0.8194], ["O", "4c", 0.206, 0.206, 0.1741]], "relaxed_in": "r²SCAN+U (U = 1 eV on Cr)", "starting_structure": "a calculated one from the Alexandria database"}, "values": {"is_altermagnet": true, "largest_spin_moment_within_a_sphere_μB": 2.4, "wave_type": "d", "mean_splitting_in_the_top_1_eV_of_filled_states_eV": 0.043, "mean_splitting_in_the_bottom_1_eV_of_empty_states_eV": 0.02, "largest_splitting_in_those_filled_states_eV": 0.275, "is_clearly_below_other_sorts_of_order": false, "best_other_order_less_best_altermagnet_meV_per_magnetic_atom": 0.0}, "ground_state": {"method": "r²SCAN+U", "program": "dft", "energy_above_hull_meV_per_atom": 97, "magnetic_order": "antiferromagnetic"}, "notes_on_the_results": {"notes": ["In the calculated order, spins are parallel out to 4.62 Å, and opposed in all of the Cr–Cr pairs at 5.65 Å and in none at 6.54 Å. The real crystal's pattern can be another.", "It is an altermagnet, of d-wave type. No translation or inversion takes one spin's atoms to the other's, but a fourfold screw rotation does. So the two spins' bands are split, with a sign that changes across two surfaces through Γ. Of the orders that were searched, the best that isn't an altermagnet lies within 1 meV per Cr of it, which is too close to rank. That compares the best order of each sort on the structure and k-points of the search's rougher runs, and so leaves out what each gains by relaxing. An order that alternates from cell to cell is no altermagnet. For each of the 5 distinct ways to double the cell, the one that is most like this order was also run, with no atom moved from this order's own relaxed structure. The lowest of those, which alternates across the (111) planes, lies within 1 meV per Cr of it, which is too close to rank. The energy that is given for the best other order counts the lowest of the doubled cells too.", "The splittings leave out spin–orbit coupling, and are between each band and the same band of the other spin at its k-point. A mean splitting is over a mesh of 1,009 k-points that is skewed to keep off the planes where symmetry allows no splitting. The largest splitting found in the top 1 eV of the filled states is 0.27 eV, between −1.25 and −0.98 eV from the valence top, at a point near k = (0.31, 0.3, 0.02). Bands are paired in order of energy, which understates a splitting where they cross. Here k is in the reciprocal axes of the conventional cell."]}, "run_times": {"this_property": ["r²SCAN+U single point with band energies (18 atoms, 192 k-points, bands at 504 k-points, spin-polarised): 85 s on 16 vCPUs (AMD EPYC).", "r²SCAN+U single point (18 atoms, 128 k-points, spin-polarised): 46 s on 4 vCPUs (AMD EPYC).", "r²SCAN+U single point, 5 runs (36 atoms, 64 k-points, spin-polarised): 18 to 40 s each on 16 vCPUs (AMD EPYC), summing to 2.5 min.", "Together these used 65 vCPU-minutes."]}}